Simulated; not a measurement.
{"formula": "Cu3Co4O12", "space_group": "Im-3", "property": "plasma frequency and Fermi velocity", "method": {"name": "r²SCAN+U (U = 2.3 eV on Co)", "program": "The DFT code and BoltzTraP2 26.3.1", "known_error": "In our tests on 28 metals, its plasma frequencies missed the measured ones by 13% in the median and were mostly too high, most of all in the magnets Fe and FeSn, at 1.7 and 2.6 times the measured."}, "notes": ["BoltzTraP2 interpolated the bands from 433 irreducible k-points. The sums over the Fermi surface are at 300 K, without spin–orbit coupling. The plasma frequency is Drude's, unscreened. All electrons are taken to have one mean free path λ, which isn't calculated. Correlations that make electrons heavier are left out.", "These figures depend on the U, and this method can leave a real Mott insulator metallic.", "These are the figures of the magnetic order that is given, and can change much with that order.", "The remaining notes are on the crystal's structure and ground state.", "r²SCAN binds monovalent Cu in oxides too weakly against divalent Cu and the metal, by about 0.1 eV for each Cu atom in our test against measurement. So it makes Cu₂O unstable against CuO and Cu, though the real one is stable.", "r²SCAN+U can choose the wrong magnetic order, or give one to a crystal that really has none."], "caution": "The crystal's structure or ground state is in some doubt; see the notes after the results.", "values": {"plasma_frequency_eV": 1.49, "rms_fermi_velocity_1e5_m_per_s": 1.12, "resistivity_times_mean_free_path_1e-16_ohm_m2": 26.9, "spin_polarisation_of_current_percent": -100}, "structure": {"cell": {"a": 7.007}, "sites": [["Cu", "6b", 0, 0.5, 0.5], ["Co", "8c", 0.25, 0.25, 0.25], ["O", "24g", 0, 0.1802, 0.3143]], "relaxed_in": "r²SCAN+U (U = 2.3 eV on Co)", "starting_structure": "a calculated one from the Materials Project"}, "ground_state": {"method": "r²SCAN+U", "program": "dft", "energy_above_hull_meV_per_atom": 146, "magnetic_order": "ferromagnetic"}, "notes_on_the_results": {"notes": ["The mean plasma frequency is 0.00 eV for the majority spin and 1.49 eV for the minority spin, which add in squares. In these sums the two spins have 0.00 and 0.61 states per eV and atom. With one relaxation time, the current's spin polarisation is 100%, in favour of the minority spin.", "The remaining notes are on the crystal's structure and ground state.", "The crystal's relaxation began in space group C2/m with 19 atoms in the primitive cell, and ended within 0.03 Å of the higher symmetry of space group Im-3.", "One compound that might be among its lowest competing phases, Cu₅Co₁₉O₃₂ (structure by analogy, space group R3m, with 56 atoms in its primitive cell), went uncalculated, so the energy above the hull may be too low.", "The Co ions lie on a symmetry axis and, by a rough count from the net moment, may have their d level partly filled. Uniform strains that split it led to no clearly lower state, but no run started from a Jahn–Teller distortion that alternates from ion to ion. So r²SCAN+U could have missed a gap that needs such a distortion, or an order of the orbitals or charges.", "The crystal comes out as a metal with its U, which suits insulators: a U favours moments, and an order of charges or orbitals that would open a gap can be missed."]}, "run_times": {"this_property": ["r²SCAN+U single point with band energies, 7 runs (19 atoms, 8×8×8 k-mesh, spin-polarised): from 11 s (bands at 35 k-points) to 57 s (bands at 433 k-points) on 16 vCPUs, summing to 3.6 min.", "BoltzTraP2, band interpolation and Boltzmann transport, 4 runs (19 atoms, 12 bands): from 7 s (76 irreducible k-points) to 9 s (433 irreducible k-points) on 4 vCPUs (Intel Xeon), summing to 31 s.", "Together these used 60 vCPU-minutes."]}}